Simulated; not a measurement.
{"formula": "Li4MnCr3O8", "space_group": "C2/m", "property": "magnetic ordering temperature, exchange couplings and magnons", "method": {"name": "r²SCAN linear response, with a classical Monte Carlo", "program": "The DFT code and UppASD 6.0.2"}, "notes": ["These values belong to the calculated collinear order, which may well not be the real one, and another order would have others.", "The spins are turned slightly, with all the electrons free to relax, and the energy is mapped on E = −Σ J e·e over pairs of unit vectors, so a positive J favours parallel spins.", "The response leaves out the U with which the crystal was relaxed.", "The model leaves out anisotropy, which can hold a collinear order against a small gain.", "The Curie–Weiss temperature is much rougher than an ordering temperature, and can have the wrong sign where couplings compete.", "A coupling's neighbours are the number of such pairs that an atom of its first site has, on average.", "An element's sites are numbered as they come in the structure.", "The remaining notes are on the crystal's structure and ground state.", "In our tests on oxides, the gap in r²SCAN with a U missed measured ones by 0.5 eV on average, and was about as often too wide as too narrow.", "r²SCAN+U can choose the wrong magnetic order, or give one to a crystal that really has none."], "caution": "Some of these results are doubtful; see the notes after them.", "structure": {"cell": {"a": 10.27, "b": 5.751, "c": 5.821, "beta": 124.77}, "sites": [["Li", "2a", 0, 0, 0], ["Li", "2b", 0, 0.5, 0], ["Li", "4f", 0.25, 0.25, 0.5], ["Mn", "2c", 0, 0, 0.5], ["Cr", "2d", 0, 0.5, 0.5], ["Cr", "4e", 0.25, 0.25, 0], ["O", "4i", 0.2584, 0, 0.7736], ["O", "4i", 0.2622, 0, 0.2505], ["O", "8j", 0.0117, 0.2437, 0.7431]], "relaxed_in": "r²SCAN+U (U = 1.7 eV on Mn and 1 eV on Cr)", "starting_structure": "a calculated one from the Materials Project"}, "values": {"neel_temperature_K": null, "mean_field_temperature_K": null, "curie_weiss_temperature_K": -251, "model_keeps_the_order": false, "magnon_bandwidth_meV": null, "mean_spins_with_what_they_induce_μB": {"Mn": 3.95, "Cr1": 2.92, "Cr2": 2.9}, "chief_couplings": [{"pair": "Mn–Cr1", "distance_Å": 2.88, "neighbours": 2, "spins": "opposed", "J_meV": -20.1}, {"pair": "Cr2–Cr2", "distance_Å": 2.88, "neighbours": 2, "spins": "opposed", "J_meV": -19.4}, {"pair": "Cr2–Cr2", "distance_Å": 5.87, "neighbours": 4, "spins": "opposed", "J_meV": -0.41}, {"pair": "Mn–Cr2", "distance_Å": 2.93, "neighbours": 2, "spins": "opposed", "J_meV": -7.4}, {"pair": "Mn–Cr2", "distance_Å": 2.93, "neighbours": 2, "spins": "parallel", "J_meV": -1.8}, {"pair": "Cr1–Cr2", "distance_Å": 2.93, "neighbours": 2, "spins": "opposed", "J_meV": -15.0}, {"pair": "Cr1–Cr2", "distance_Å": 2.93, "neighbours": 2, "spins": "parallel", "J_meV": -6.8}, {"pair": "Mn–Mn", "distance_Å": 5.87, "neighbours": 4, "spins": "opposed", "J_meV": 1.1}, {"pair": "Mn–Mn", "distance_Å": 5.89, "neighbours": 4, "spins": "parallel", "J_meV": 0.27}]}, "ground_state": {"method": "r²SCAN+U", "program": "dft", "energy_above_hull_meV_per_atom": 16, "magnetic_order": "antiferromagnetic"}, "notes_on_the_results": {"notes": ["In this calculation it is an insulator.", "All of one atom's couplings add up to: Mn +48.4, Cr1 +58.2, Cr2 +53.8 meV. In such a sum each counts as positive where it favours this order. The model fades them out between 7 and 14 Å, and each sum is of the faded ones, though the chief couplings are given whole. Pairs that the crystal's symmetry relates have different couplings in this order, which no Heisenberg model on a rigid lattice would give. One cause may be that the order strains the cell, so that the pairs' lengths differ from those listed by up to 0.02 Å. The couplings are therefore averaged for all but the magnons, and then add up to: Mn +37.5, Cr1 +42.2, Cr2 +40.3 meV. In the model, parallel spins lie 55 meV per spin above this order, with the structure held.", "Cooled in UppASD, the model ends in a spiral or canted state, 1.8 meV per spin below this order. That gain is 8.1% of the cooled state's energy. In that state the Cr1–Cr2 pairs at 2.93 Å that are parallel in this order have a mean cosine of −0.22, and the Cr1–Cr2 pairs at 2.93 Å that are opposed in this order have a mean cosine of −0.22.", "In a classical Monte Carlo (UppASD) the cooled state orders at 39 K, against 169 K in mean field. Since that state isn't the collinear order that was calculated, neither of its temperatures is given as a value. Couplings from small turns may not hold so far from the calculated order, so they suggest only that turning some spins would lower it. In one direction its order has next to no stiffness, since its layers or chains are hardly coupled or since couplings cancel, and a lone layer or chain of such spins never quite orders. So the Monte Carlo's figure is only an estimate: the temperature at which the order spreads across the finite sample that was simulated, or across one of its layers. Whether and where the real crystal orders would depend on its anisotropy and on quantum fluctuations, which are left out.", "The response is on a k-mesh of 64 points, with a smearing of 0.05 eV.", "With the same couplings, quantum spins that all had one S would have mean-field and Curie–Weiss temperatures (S + 1)/S times as large as these classical ones. But the model's moments differ in size, and if the real spins do too, no such factor holds.", "For Cr, Mn, Fe and Ni, r²SCAN's couplings are usually too strong (judging by Alaei et al., arXiv:2504.15764). Classical spins order too low, which partly hides that in the temperature.", "The remaining notes are on the crystal's structure and ground state.", "In its magnetic order, a distortion shifts atoms by up to 0.02 Å, which is averaged out in the structure that is given."]}, "run_times": {"this_property": ["r²SCAN single point (32 atoms, 64 k-points, spin-polarised, light settings): 58 s on 16 vCPUs (Intel Xeon).", "r²SCAN single point with exchange couplings (32 atoms, 64 k-points, spin-polarised): 11 min on 16 vCPUs (Intel Xeon).", "UppASD, classical Heisenberg Monte Carlo temperature scan with the model's ground state and spin waves (8 spins and 1,288 couplings per cell, supercells of some thousands of spins): 4.2 min on 2 vCPUs (AMD EPYC).", "Together these used 3.4 vCPU-hours."]}}